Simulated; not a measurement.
{"formula": "Pd3AgAu12", "space_group": "P4/mmm", "property": "Bader charges", "method": {"name": "r²SCAN, with Bader's analysis of the density", "program": "our DFT code", "known_error": "In our tests on over 100 crystals, our DFT code's and VASP's mean charges of an element differed by 0.01 e in the median, and by about 0.3 e at most, in perchlorates, where our DFT code's match a calculation with all the electrons."}, "notes": ["Sites are numbered by element in the order of the structure's list, and are given only where an element's atoms differ by 0.05 e or more.", "A Bader charge is not an oxidation state: in a salt it's usually smaller, and in an alloy it also counts how the atoms share the space.", "Our own script averages the atoms' charges, and gives any maximum of the density on a bond between two like atoms of a non-metal or metalloid to those atoms.", "Electrons between the atoms, as in an electride, count as an atom's unless the density has a maximum there.", "The values leave out spin–orbit coupling."], "structure": {"cell": {"a": 4.088, "c": 16.253}, "sites": [["Pd", "1a", 0, 0, 0], ["Pd", "2g", 0, 0, 0.2483], ["Ag", "1b", 0, 0, 0.5], ["Au", "1c", 0.5, 0.5, 0], ["Au", "1d", 0.5, 0.5, 0.5], ["Au", "2h", 0.5, 0.5, 0.2481], ["Au", "4i", 0, 0.5, 0.124], ["Au", "4i", 0, 0.5, 0.3723]], "relaxed_in": "r²SCAN", "starting_structure": "a calculated one from the Alexandria database"}, "values": {"mean_charges_e": {"Pd": 0.08, "Ag": 0.3, "Au": -0.05}, "charges_of_unlike_sites_e": {"Au1": -0.03, "Au2": -0.09, "Au3": -0.03, "Au4": -0.03, "Au5": -0.06}, "mean_basin_volumes_Å3": {"Pd": 15.3, "Ag": 15.1, "Au": 17.5}}, "ground_state": {"method": "r²SCAN", "program": "our DFT code", "energy_above_hull_meV_per_atom": 3, "magnetic_order": "none"}, "run_times": {"this_property": ["Our DFT code, r²SCAN single point with Bader charges (16 atoms, 768 k-points): 19 s on 16 vCPUs (AMD EPYC)."]}}